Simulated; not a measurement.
{"formula": "CaGe2", "space_group": "P6_3mc", "property": "Seebeck coefficient against doping and temperature", "of": {"carriers": "holes"}, "method": {"name": "Boltzmann equation at a constant relaxation time, on r²SCAN's bands with spin–orbit coupling", "program": "The DFT code and BoltzTraP2 26.3.1", "known_error": "In our tests on six undoped semimetals at 300 K, it had the wrong sign in four, and missed the measured coefficients by 9 to 177 μV/K. In later tests with the DFT code on ScAs and WSi₂, whose bands overlap by over 1 eV, it had the right signs, and missed their small coefficients by up to 7 μV/K. Our only test on a doped crystal whose bands overlap by over 0.1 eV in r²SCAN was Cu₃SbSe₄, which is really a semiconductor, and there it missed measured coefficients by up to 340 μV/K. Our checks add no k-points between the lines that a note describes, so a value can occasionally be off by several times what they show, above all where many bands cross near an edge, as in a supercell."}, "notes": ["Each mass is that of one parabolic band with as many holes and the same conductivity or Seebeck coefficient. Those are of the holes alone, and count the undoped crystal's own among them.", "The values without an axis are for grains of all orientations side by side.", "While one sign of carrier conducts, the coefficient depends on how the relaxation time changes with energy, and not on its length. The second set of values has scattering in proportion to the density of states, which in doped crystals missed measurements by more, nearly always falling short, and sometimes had the wrong sign. Among undoped semimetals it had the measured sign in CoSi, NbP, NbAs, TaAs and ScAs, but on r²SCAN's bands not in Fe₂VAl.", "Doping only moves the Fermi level in the static crystal's bands, which is crude at 10²¹ per cm³. Phonon drag and polarons are left out, and whether the crystal can be so doped or so heated isn't calculated."], "caution": "Some of these results are doubtful; see the notes after them.", "structure": {"cell": {"a": 4.001, "c": 10.151}, "sites": [["Ca", "2b", "1/3", "2/3", 0], ["Ge", "2a", 0, 0, 0.2077], ["Ge", "2b", "1/3", "2/3", 0.3123]], "relaxed_in": "r²SCAN", "starting_structure": "a calculated one from the Materials Project"}, "values": {"net_doping_per_cm3": [1e+18, 1e+19, 1e+20, 1e+21], "seebeck_coefficient_microvolt_per_K": {"300 K": [-42, -42, -37, 8], "600 K": [-67, -66, -56, 18], "900 K": [-78, -77, -66, 27]}, "seebeck_coefficient_with_scattering_by_density_of_states_microvolt_per_K": {"300 K": [26, 28, 46, -4], "600 K": [60, 60, 63, -6], "900 K": [59, 59, 56, -7]}, "seebeck_coefficient_by_axis_microvolt_per_K": {"a": {"300 K": [-55, -55, -52, 9], "600 K": [-90, -89, -81, 18], "900 K": [-109, -108, -98, 26]}, "c": {"300 K": [-11, -11, -7, 8], "600 K": [-12, -12, -5, 18], "900 K": [-5, -4, 2, 28]}}, "conductivity_over_relaxation_time_1e18_per_ohm_m_s": {"300 K": [46, 45, 40, 60], "600 K": [48, 47, 42, 60], "900 K": [51, 50, 46, 60]}, "conductivity_over_relaxation_time_by_axis_1e18_per_ohm_m_s": {"a": {"300 K": [48, 47, 40, 49], "600 K": [50, 49, 43, 49], "900 K": [54, 53, 47, 49]}, "c": {"300 K": [41, 41, 39, 82], "600 K": [42, 42, 42, 82], "900 K": [45, 45, 45, 82]}}, "undoped_seebeck_coefficient_microvolt_per_K": {"300 K": -42, "600 K": -67, "900 K": -78}, "undoped_seebeck_coefficient_with_scattering_by_density_of_states_microvolt_per_K": {"300 K": 26, "600 K": 60, "900 K": 59}, "undoped_seebeck_coefficient_by_axis_microvolt_per_K": {"a": {"300 K": -55, "600 K": -90, "900 K": -109}, "c": {"300 K": -11, "600 K": -12, "900 K": -5}}, "undoped_conductivity_over_relaxation_time_1e18_per_ohm_m_s": {"300 K": 46, "600 K": 48, "900 K": 51}, "undoped_conductivity_over_relaxation_time_by_axis_1e18_per_ohm_m_s": {"a": {"300 K": 48, "600 K": 50, "900 K": 54}, "c": {"300 K": 41, "600 K": 42, "900 K": 45}}, "undoped_carriers_of_each_sign_per_cm3": {"300 K": 2.2e+20, "600 K": 2.4e+20, "900 K": 2.8e+20}, "fermi_level_below_the_valence_band_top_eV": {"300 K": [0.5, 0.5, 0.53, 1.09], "600 K": [0.52, 0.52, 0.55, 1.08], "900 K": [0.55, 0.56, 0.58, 1.07]}, "conductivity_mass_in_electron_masses": {"300 K": [0.26, 0.26, 0.27, 0.47], "600 K": [0.27, 0.27, 0.28, 0.47], "900 K": [0.29, 0.29, 0.3, 0.47]}, "seebeck_mass_in_electron_masses": {"300 K": [0.18, 0.18, null, null], "600 K": [0.18, 0.18, 0.19, 0.3], "900 K": [0.19, 0.19, 0.2, 0.31]}, "highest_power_factor_over_relaxation_time_1e10_W_per_m_K2_s": {"300 K": null, "600 K": null, "900 K": 4.4}, "doping_at_that_power_factor_per_cm3": {"300 K": null, "600 K": null, "900 K": 1e+21}, "seebeck_coefficient_at_that_power_factor_microvolt_per_K": {"300 K": null, "600 K": null, "900 K": 27}, "overlap_of_these_bands_eV": 0.6}, "ground_state": {"method": "r²SCAN", "program": "dft", "energy_above_hull_meV_per_atom": 0, "magnetic_order": "none"}, "notes_on_the_results": {"notes": ["The undoped crystal's own electrons and holes change the coefficient by 10 μV/K or more up to 10²⁰ per cm³ at 300 K, up to 10²⁰ at 600 K and up to 10²⁰ at 900 K, and the second set's often at heavier doping and lower temperature too. Those values, of which some even have their sign reversed, hang on the overlap, and on giving electrons and holes the same relaxation time. r²SCAN can close a real gap. HSE06 gives these bands no gap.", "The bands have an overlap of 0.60 eV, against an overlap of 0.61 eV without spin–orbit coupling. A narrow gap or an overlap can change much with the method, and these results with it.", "Within 0.3 eV of their top, the valence bands have maxima at a point near k = (0.04, 0.02, 0) (4 valleys, in one spin–orbit branch) and at a point near k = (0.04, 0.02, 0) (4 valleys, in one spin–orbit branch, 0.03 eV lower). Here k is in the reciprocal axes of the conventional cell. Valleys with a barrier of under 15 meV between them count as one. Where the coupling parts the spins, a valley that is named for a point may lie beside it. Where two bands cross, the interpolation can make the crossing look like a valley.", "The sums count the calculated bands' states within 1.2 eV of the band edges, with BoltzTraP2's limit on the Fermi function's argument (fd._FD_XMAX) set to 60. For the second set, our script finds the mean squared velocity at each energy in bins of 0.005 meV, on up to eight randomly shifted k-meshes.", "BoltzTraP2 interpolated the bands from 1,376 k-points that symmetry leaves distinct, and misses further points near the edges by about 1 meV. The crystal's lattice planes lie up to 10.2 Å apart, so each k-point near a band edge was put on a line of 16 across the zone, at right angles to those planes. As a check, the sums were repeated with lines of half as many, and with a Fourier series that is smoother from one line to the next, and on a coarser mesh of the interpolated bands, each time with other random shifts. That changes the given tables of Seebeck coefficients and conductivities by 5% or less, with a coefficient's size taken as at least 86 μV/K and at most 500. Any that it changes by over 5%, or doesn't give, is null, as is an axis's coefficient wherever its conductivity is. So is any mass or power factor that rests on one, or itself changes by over 10%, or whose best doping isn't settled.", "If the real crystal has a gap, even HSE06 may leave it too narrow or closed, since the structure was relaxed without one, which can move the bonds that set it.", "The undoped values hang on the overlap, and the coefficient above all on the assumption that electrons and holes have the same relaxation time. At 300, 600 and 900 K the two sets disagree even in its sign, so the bands alone don't settle it.", "The highest power factor is sought among the dopings of 10¹⁷ to 10²¹ per cm³ that give the coefficient the carriers' own sign, and leave the Fermi level within 0.5 eV of the overlap. At 900 K it is still rising at one of those limits. At 900 K its coefficient is under 100 μV/K in size, so the carriers' own conduction of heat would leave a poor thermoelectric."]}, "run_times": {"this_property": ["r²SCAN+SOC single point with band energies, 4 runs (6 atoms, 400 k-points): from 14 s (bands at 36 k-points) to 26 s (bands at 153 k-points) on 16 vCPUs (AMD EPYC), summing to 85 s.", "r²SCAN+SOC single point with band energies, 4 runs (6 atoms, 400 k-points): from 5.2 min to 6.1 min (both of those: bands at 216 k-points) on 4 vCPUs (Intel Xeon), summing to 22 min.", "BoltzTraP2, band interpolation and Boltzmann transport, 4 runs (6 atoms, 18 bands): from 81 s to 3.2 min (both of those: 1,376 irreducible k-points) on 4 vCPUs (AMD EPYC), summing to 9.4 min.", "BoltzTraP2, band interpolation and search for valleys (6 atoms, 18 bands, 517 irreducible k-points): 23 s on 4 vCPUs (AMD EPYC).", "Together these used 2.5 vCPU-hours."]}}